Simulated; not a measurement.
{"formula": "Y5Zr3Ni16As12", "space_group": "P-62m", "property": "surface energy and work function", "of": {"face": "(2 1 -3 0)", "terminations": ["Y, with Zr at 0.14 Å beneath it as cut", "YAs, with YNi at 0.34 Å beneath it as cut"]}, "method": {"name": "r²SCAN on a slab", "program": "dft", "known_error": "In our r²SCAN tests, work functions were 0.2 eV too low on average and up to 0.7 (37 faces of 16 crystals), and five elements' mean surface energies within 21% of measurement; compounds' are untested."}, "notes": ["The slab has no spin, so any moment that Ni would take up at the face is left out.", "The surface stress is rough: in our test on one face of a metal, it went from 0.8 to 1.9 N/m with the mesh and the thickness.", "The slab's two sides differ, so its energy and stress are their means, and any pair of numbers is in the order of the terminations.", "The slab is bare and stoichiometric. A learned potential (PET-OMat) chose its cut and starting positions, from which r²SCAN relaxed it, with its middle held. A reconstruction may have been missed, and no other thickness was tried."], "caution": "Some of these results are doubtful; see the notes after them.", "structure": {"cell": {"a": 12.68, "c": 3.914}, "sites": [["Y", "2c", "1/3", "2/3", 0], ["Y", "3g", 0.1857, 0, 0.5], ["Zr", "3f", 0.5671, 0, 0], ["Ni", "1a", 0, 0, 0], ["Ni", "3g", 0.7247, 0, 0.5], ["Ni", "6j", 0.1847, 0.8079, 0], ["Ni", "6k", 0.1204, 0.4855, 0.5], ["As", "3f", 0.3582, 0, 0], ["As", "3f", 0.8219, 0, 0], ["As", "6k", 0.1734, 0.6962, 0.5]], "relaxed_in": "r²SCAN", "starting_structure": "a calculated one from the Materials Project", "slab": {"atoms": 108, "thickness_A": 12.5, "surface_cell": {"a": 3.91, "b": 33.55, "gamma": 90.0}}}, "values": {"mean_surface_energy_J_per_m2": 1.59, "work_function_eV": [3.53, 3.58], "mean_tensile_surface_stress_averaged_over_directions_N_per_m": 0.6, "outer_atoms_move_out_from_slab_middle_A": [{"Y": -0.41}, {"Y": -0.38, "As": -0.37}]}, "ground_state": {"method": "r²SCAN", "program": "dft", "energy_above_hull_meV_per_atom": 0, "magnetic_order": "none"}, "notes_on_the_results": {"notes": ["The cut breaks 17.5 Y–Ni (3.06 to 3.31 Å), 9.9 Ni–As (2.26 to 2.51 Å), 9.1 Y–As (2.94 to 3.03 Å), 7.6 Zr–Ni (2.77 to 2.97 Å), 5.3 Ni–Ni (2.64 to 2.82 Å) and 3.8 Zr–As (2.65 to 2.78 Å) bonds per nm², for the two new faces together.", "Another cut of this face, which the learned potential puts about as low or lower, wasn't calculated to the end or failed a check."]}, "run_times": {"this_property": ["The learned potential PET-OMat, first guess at the structure, which DFT may not use (36 atoms): 12 s on 4 vCPUs (AMD EPYC).", "The learned potential PET-OMat, screening and relaxations of candidate slabs, 3 runs (at most 112 atoms): from 1.8 min (5 faces) to 2.5 min (1 face) on 16 vCPUs, summing to 6.4 min.", "r²SCAN relaxation in a fixed cell, 4 runs (cell with vacuum): from 61 s (36 atoms, 30 k-points, 6 steps) to 10 min (108 atoms, 20 k-points, 8 steps) on 16 vCPUs, summing to 24 min.", "r²SCAN single point, 7 runs: from 41 s (36 atoms, 70 k-points, cell with vacuum) to 14 min (108 atoms, 28 k-points, cell with vacuum) on 16 vCPUs, summing to 31 min.", "Together these used 16 vCPU-hours.", "These runs were for 4 cuts of its faces together."]}}